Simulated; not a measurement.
{"formula": "As2Te2Se", "space_group": "R-3m", "property": "spin–orbit splittings at the band edges", "method": {"name": "r²SCAN with spin–orbit coupling", "program": "dft", "known_error": "In our tests on 11 semiconductors with no atom heavier than tellurium, r²SCAN's split-off energies were typically 5% under the measured ones (in Carrier and Wei, arXiv:cond-mat/0403409), while its gaps are usually too narrow, and its spin splittings have had only one test against measurement (Sakano et al., arXiv:1205.3005)."}, "notes": ["The bands, and so the gap, were made self-consistent with spin–orbit coupling, with no atom moved.", "The crystal has an inversion, which with time reversal keeps every level twofold, so no band's spins are split.", "Coordinates of k are in the reciprocal axes of the conventional cell.", "The remaining notes are on the crystal's structure and ground state.", "Without spin–orbit coupling, a narrow gap in r²SCAN+rVV10 of a compound of Sb, Te, Hg or Tl can be too wide as well as too narrow.", "With spin–orbit coupling a gap in r²SCAN+rVV10 is usually too narrow, so it needn't be nearer the real one than the gap without."], "values": {"r²SCAN_gap_without_the_coupling_eV": 0.62, "r²SCAN_gap_with_the_coupling_eV": 0.43, "valence_top_at": "near k = (0, 0.18, 1.42)", "conduction_bottom_at": "Γ", "valence_spin_splitting_meV": 0, "valence_spin_splitting_coefficient_α_eV_Å": 0, "conduction_spin_splitting_meV": 0, "conduction_spin_splitting_coefficient_α_eV_Å": 0}, "measured": ["Measured on As2SeTe2 (amorphous): optical gap 0.83 eV (298 K, glass; edge at 15% transmission, 0.178 cm thick (absorption about 8 cm-1), optical transmission).", "Measured on As2SeTe2 (amorphous): optical gap 1.2 eV (absorption gap extrapolated to 0 K).", "Measured on As2SeTe2 (amorphous): optical gap 0.89 eV (optical absorption edge)."], "structure": {"cell": {"a": 3.954, "c": 29.546}, "sites": [["As", "6c", 0, 0, 0.3898], ["Te", "6c", 0, 0, 0.2221], ["Se", "3a", 0, 0, 0]], "relaxed_in": "r²SCAN+rVV10", "starting_structure": "a calculated one, made by putting other elements into a structure from the Materials Project or the Crystallography Open Database and relaxing it with the learned potential PET-OMat"}, "ground_state": {"method": "r²SCAN+rVV10", "program": "dft", "energy_above_hull_meV_per_atom": 1, "magnetic_order": "none"}, "notes_on_the_results": {"notes": ["Without the coupling, neither edge is a threefold level that lies clear of the other bands, so no split-off energy is given."]}, "run_times": {"this_property": ["r²SCAN single point, 2 runs (5 atoms): 4 s (100 k-points) and 8 s (392 k-points) on 4 vCPUs (AMD EPYC).", "r²SCAN single point with band energies, 3 runs (5 atoms, 200 k-points): from 4 s (bands at 57 k-points) to 6 s (bands at 102 k-points) on 4 vCPUs (AMD EPYC), summing to 16 s.", "r²SCAN+SOC single point with band energies (5 atoms, 121 k-points, with a search for the band edges): 66 s on 16 vCPUs (AMD EPYC).", "Together these used 19 vCPU-minutes."]}}